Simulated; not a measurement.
{"formula": "Co4RuGa5", "space_group": "P4/mmm", "property": "magnetic ground state among collinear orders", "method": {"name": "r²SCAN", "program": "dft", "known_error": "On metals of V to Ni other than oxides and halides in our tests, it told rightly whether a magnet has a net moment or is an antiferromagnet in 82 of 96, made strong magnets' net moments 14% too large on average, and gave moments to 13 of 22 that have no magnetic order. Its competing phases and elements may have used any of our builds. Put on one zero, their energies agreed within 0.13 meV per atom in nine of ten, but about one magnetic run in fifty ended in another state."}, "notes": ["The moments are spins alone, and a site's is that within a sphere whose radius is about 0.4 of its atom's shortest bond.", "A label such as Co1 counts that element's sites, in the structure's order.", "r²SCAN puts the magnetic metals Cr, Fe and Co too low in energy beside many of their compounds, so one that has been made can seem unstable, most of all where that element is among its competing phases.", "Plain r²SCAN's moments in the antiferromagnetic metals that we tested were about right where the measured ones are large, but 1 to 2 μB too high where those are about 2 μB or less. Plain r²SCAN also gives moments, small or large, to many metals that have no magnetic order."], "caution": "Some of these results are doubtful; see the notes after them.", "structure": {"cell": {"a": 2.912, "c": 14.257}, "sites": [["Co", "2g", 0, 0, 0.2072], ["Co", "2g", 0, 0, 0.4023], ["Ru", "1a", 0, 0, 0], ["Ga", "1d", 0.5, 0.5, 0.5], ["Ga", "2h", 0.5, 0.5, 0.1065], ["Ga", "2h", 0.5, 0.5, 0.3033]], "relaxed_in": "r²SCAN", "starting_structure": "a calculated one from the Alexandria database"}, "values": {"magnetic_order": "antiferromagnetic", "kind_of_order_is_decided_in_this_method": true, "net_moment_μB_per_formula_unit": 0.0, "site_moments_μB": {"Co1": [0.81, -0.81], "Co2": [0.83, -0.83]}, "list_of_orders": [{"order": "spins opposed in all of the Co1–Co2 pairs at 2.77 Å, all of the Co2–Co2 pairs at 2.77 Å, none of the Co1–Co1 pairs at 2.90 Å and all at 5.90 Å", "energy_meV_per_magnetic_atom": -30}, {"order": "spins opposed in all of the Co1–Co2 pairs at 2.77 Å, all of the Co2–Co2 pairs at 2.77 Å, none of the Co1–Co1 pairs at 2.90 Å and none at 5.90 Å", "energy_meV_per_magnetic_atom": -29}, {"order": "the ground state's order (spins opposed in all of the Co1–Co2 pairs at 2.77 Å, all of the Co2–Co2 pairs at 2.77 Å, half of the Co1–Co1 pairs at 2.90 Å and all at 5.90 Å)", "energy_meV_per_magnetic_atom": -24}, {"order": "parallel spins (0.5 μB on Co)", "energy_meV_per_magnetic_atom": 0}]}, "ground_state": {"method": "r²SCAN", "program": "dft", "energy_above_hull_meV_per_atom": 34}, "notes_on_the_results": {"notes": ["By their coarse meshes of k-points, the list's energies can be several meV off.", "Spins are opposed in all of the Co1–Co2 pairs at 2.78 Å and in all of the Co2–Co2 pairs at 2.79 Å.", "This is the lowest state found from 26 collinear starts. The list's distances and energies, per Co, are from rougher runs with fewer k-points, on the structure relaxed from parallel spins. With the two compared states relaxed and with the full k-points, this state lies 31 meV per Co below parallel spins. The order that is lowest in the list ends 1.1 meV per Co above this one. The list leaves out further states, from −23 up.", "In its magnetic order, a distortion strains the crystal by up to 1.5%, which is averaged out in the structure that is given."]}}